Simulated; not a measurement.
{"formula": "Zr4GaSi", "space_group": "I422", "property": "surface energy and work function", "of": {"face": "(1 0 0)", "termination": "half a plane of GaSi, with 2 Zr at 1.04 Å beneath it as cut"}, "method": {"name": "r²SCAN on a slab", "program": "dft", "known_error": "In our r²SCAN tests, work functions were 0.2 eV too low on average and up to 0.7 (37 faces of 16 crystals), and five elements' mean surface energies within 21% of measurement; compounds' are untested."}, "notes": ["The surface stress is rough: in our test on one face of a metal, it went from 0.8 to 1.9 N/m with the mesh and the thickness.", "The cut leaves half of one plane on each side, and a face that ends in a whole plane can have very different values.", "The cut breaks 27.9 Zr–Zr (2.93 to 3.56 Å), 11.2 Zr–Ga (2.85 Å) and 11.2 Zr–Si (2.85 Å) bonds per nm², for the two new faces together.", "The slab is bare and stoichiometric. A learned potential (PET-OMat) chose its cut and starting positions, from which r²SCAN relaxed it. A reconstruction may have been missed, and no other thickness was tried."], "values": {"surface_energy_J_per_m2": 2.3, "work_function_eV": 3.91, "tensile_surface_stress_averaged_over_directions_N_per_m": 2.2, "outer_atoms_move_out_from_slab_middle_A": {"Ga": -0.11, "Si": -0.15}}, "structure": {"cell": {"a": 6.666, "c": 5.371}, "sites": [["Zr", "8j", 0.1556, 0.6556, 0.25], ["Ga", "2a", 0, 0, 0], ["Si", "2b", 0, 0, 0.5]], "relaxed_in": "r²SCAN", "starting_structure": "a calculated one, made by putting other elements into a structure from the Materials Project or the Crystallography Open Database and relaxing it with the learned potential PET-OMat", "slab": {"atoms": 60, "thickness_A": 16.7, "surface_cell": {"a": 5.37, "b": 13.33, "gamma": 90.0}}}, "ground_state": {"method": "r²SCAN", "program": "dft", "energy_above_hull_meV_per_atom": 2, "magnetic_order": "none"}, "notes_on_the_results": {"notes": ["Another cut of this face gives 2.37 J/m²."]}, "run_times": {"this_property": ["The learned potential PET-OMat, first guess at the structure, which DFT may not use (6 atoms): 8 s on 4 vCPUs (Intel Xeon).", "The learned potential PET-OMat, screening and relaxations of candidate slabs, 3 runs (at most 112 atoms): from 27 s (1 face) to 2.5 min (13 faces) on 16 vCPUs (AMD EPYC), summing to 3.5 min.", "r²SCAN relaxation in a fixed cell, 4 runs (cell with vacuum): from 53 s (30 atoms, 42 k-points, 5 steps) to 3.6 min (60 atoms, 21 k-points, 5 steps) on 16 vCPUs (Intel Xeon), summing to 6.3 min.", "r²SCAN single point, 5 runs: from 30 s (12 atoms, 1,100 k-points) to 4.0 min (60 atoms, 55 k-points, cell with vacuum) on 16 vCPUs, summing to 7.8 min.", "r²SCAN single point, 3 runs (6 atoms): from 64 s (1,600 k-points) to 2.3 min (1,980 k-points) on 4 vCPUs (Intel Xeon), summing to 5.2 min.", "Together these used 5.0 vCPU-hours.", "These runs were for 4 cuts of its faces together."]}}